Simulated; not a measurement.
{"title": "Diffusion of Mo through Ir, by vacancies", "series": ["Guests in Ir, on the host's site", "Mo in elemental metals, on the host's site"], "method": "Plane-wave PAW DFT in our DFT code, in a neutral periodic cell of the ideal crystal, of fixed size, at 0 K, with no zero-point energy or spin–orbit coupling. The learned potential PET-OMat-S 1.0 proposed starting structures, and gives none of the values. r²SCAN relaxed them with quicker settings: a 2×2×2 k-mesh, a smearing of 0.2 eV, coarser grids, larger cores for a host's late metals, and plane waves that fade out around 390 eV. r²SCAN's energies are single points at those structures, on a 6×6×6 mesh (interpolated from a coarser one) with that cutoff at 570 eV and a search for lower electronic and magnetic states, and are extrapolated from a smearing of 0.1 eV to none. PBEsol, RPBE and optB86b-vdW gave single points on the coarse mesh, with spin only where r²SCAN has moments and with those structures stretched to each one's own lattice, and take r²SCAN's correction for the mesh.", "search": "The potential found 4 forms and tried 36 paths between them. r²SCAN then made 5 relaxations, screened the saddles that could matter by single points, and made 4 climbing-image elastic bands, from bent starts. No saddle's vibrations were calculated. The search allows one vacancy, within 4.9 Å of the guest, and at most one host atom on a wrong site, so it leaves out clusters of vacancies. This is diffusion through the perfect lattice, while in a real film grain boundaries are often much faster.", "definitions": "The migration barrier is the highest saddle of the lowest path found on which the guest can travel without end, over the defect's lowest form. The pair has to travel as a whole, so the vacancy must also get round the guest, or leave it and come back. A binding energy is positive where the two attract. The activation energies are the highest saddle over the lone guest on its site, with and without the cost of making the vacancy, and hold at low temperature while few guests are paired. But where a vacancy costs less than the binding energy, most guests on these sites are paired in equilibrium, so the one with equilibrium vacancies counts from the pair, and equals the migration barrier. Clusters aren't allowed for. A guest that prefers another sort of site has to pay that difference too. A removed host atom joins the host. A relaxation volume is by how much the defect would swell a free crystal, and directions are on the conventional cell's three axes.", "known_errors": "Against measurements, the main method's activation energies were 7% off on average (0.23 eV, and at worst 32% too low, for Pt in Pt) for self-diffusion in 9 metals, and 6% off on average (0.22 eV, and at worst 17% too high, for Al in Zr) for 14 solutes in Ni, W, Ti and Zr. Differences between guests in one host were off by 0.28 eV, which is 74% of their mean size, and 10 of the 11 over 0.3 eV had the right sign. That misses our mark for the differences. The barrier wasn't checked apart from the other terms. In tests, a final mesh 1.6 times as dense moved 9 barriers by 0.01 eV on average (0.4% of their size, and 0.03 eV at most), and 21 vacancies' formation energies by 0.03 eV on average (1.4% of their size, and 0.13 eV at most). Cells of twice the size moved 14 barriers by 0.09 eV on average (3.0% of their size, and 0.39 eV at most), and 12 vacancies' formation energies by 0.07 eV on average (2.3% of their size, and 0.29 eV at most). VASP in our DFT code's place moved 7 barriers by 0.01 eV on average (0.3% of their size, and 0.02 eV at most), and 4 vacancies' formation energies by 0.01 eV on average (0.3% of their size, and 0.02 eV at most). The search can miss a lower path or form. Of 53 routes that a test searched again, twice as hard and with other potentials, 4 ended with a saddle or a resting form over 0.1 eV lower, and 2 with one that much higher, by up to 23% of the barrier. Binding energies are less sure in proportion. The denser mesh moved 7 of them by 0.03 eV on average (9% of their size, and 0.06 eV at most), and the larger cells moved 10 by 0.04 eV (10%, and 0.14 eV at most).", "doubts": ["Some of these results are doubtful; see the notes after them."], "host": {"name": "Ir", "structure": "face-centred cubic", "space_group": "Fm-3m (225)", "r²SCAN lattice constants, Å": [3.845, 3.845, 3.845], "r²SCAN bulk modulus, GPa": 377, "supercell": "108 sites, at least 11.53 Å from their images"}, "values": {"migration barrier, eV": {"r²SCAN": 2.86, "PBEsol": 2.94, "RPBE": 2.68, "optB86b-vdW": 2.81}, "vacancy's formation energy, eV": {"r²SCAN": 1.66, "PBEsol": 1.84, "RPBE": 1.48, "optB86b-vdW": 1.75}, "activation energy with equilibrium vacancies, eV": {"r²SCAN": 4.61, "PBEsol": 4.91, "RPBE": 4.24, "optB86b-vdW": 4.66}, "binding energy of the lowest pair, eV": {"r²SCAN": -0.1, "PBEsol": -0.14, "RPBE": -0.08, "optB86b-vdW": -0.09}, "activation energy at a fixed concentration of vacancies, eV": {"r²SCAN": 2.95, "PBEsol": 3.08, "RPBE": 2.76, "optB86b-vdW": 2.9}, "r²SCAN binding energy of a pair 4.71 Å apart, eV": -0.1, "the path's highest hop that moves the guest": {"in which": "the guest moves 2.62 Å", "its top over the lowest pair, eV": {"r²SCAN": 2.86, "PBEsol": 2.94, "RPBE": 2.68, "optB86b-vdW": 2.81}}, "directions": "That barrier is for travel in all three dimensions.", "agreement": "r²SCAN, PBEsol, RPBE and optB86b-vdW put the migration barrier from 2.68 to 2.94 eV, a spread of 9% of r²SCAN's value."}, "rates": {"about": "Each is log₁₀ of a rate in s⁻¹, as ν exp(−E/kT) with that functional's energy. ν is 4.5 THz, the frequency in a sine-shaped well of the limiting hop's r²SCAN height, length and mass. That leaves out the entropy and the number of equivalent hops, which can add two or more decades, and an error of 0.1 eV is 0.75 decades at 400 °C.", "one pair's passages over the highest saddle": {"100 °C": {"r²SCAN": -25.9, "PBEsol": -27.0, "RPBE": -23.6, "optB86b-vdW": -25.3}, "400 °C": {"r²SCAN": -8.7, "PBEsol": -9.4, "RPBE": -7.4, "optB86b-vdW": -8.4}, "800 °C": {"r²SCAN": -0.8, "PBEsol": -1.1, "RPBE": 0.1, "optB86b-vdW": -0.6}}, "one guest atom's, with equilibrium vacancies": {"100 °C": {"r²SCAN": -49.6, "PBEsol": -53.7, "RPBE": -44.6, "optB86b-vdW": -50.2}, "400 °C": {"r²SCAN": -21.9, "PBEsol": -24.1, "RPBE": -19.1, "optB86b-vdW": -22.2}, "800 °C": {"r²SCAN": -9.0, "PBEsol": -10.4, "RPBE": -7.3, "optB86b-vdW": -9.2}}}, "the lowest form, in r²SCAN": {"form": "The guest is on a site of Ir, 0.0 Å from its centre. Empty site: Ir (4.7 Å from the guest).", "guest's nearest atoms' distances, Å": {"Ir": [2.7, 2.7, 2.7, 2.7, 2.7, 2.7, 2.7, 2.7, 2.7, 2.7, 2.72, 2.72]}, "guest's Bader charge, e": 1.22, "guest's Bader volume, Å³": 11.2, "guest's moment, μB": 0.0, "relaxation volume, Å³": -4.2, "atoms around the guest (x y z from it, Å)": "Ir -1.91 -0.01 1.90; Ir 1.90 -0.01 -1.91; Ir 0.00 1.91 1.91; Ir 1.91 1.91 0.00; Ir -1.91 -0.03 -1.91; Ir 0.00 -1.92 1.91; Ir 1.91 -1.92 0.00; Ir -1.91 1.91 0.00; Ir 0.00 1.91 -1.91; Ir 1.91 0.00 1.91; Ir -1.92 -1.94 -0.01; Ir -0.01 -1.94 -1.92"}, "the highest saddle, in r²SCAN": {"on a hop in which": "the guest moves 2.62 Å", "guest's nearest atoms' distances, Å": {"Ir": [2.46, 2.46, 2.46, 2.46, 2.95, 2.95, 2.96, 2.96]}, "guest's Bader charge, e": 1.23, "guest's Bader volume, Å³": 13.6, "guest's moment, μB": 0.59, "relaxation volume, Å³": -1.1, "atoms around the guest (x y z from it, Å)": "Ir 0.98 -0.98 2.03; Ir 0.98 -0.98 -2.03; Ir -0.99 0.99 2.03; Ir -0.99 0.99 -2.03; Ir 0.91 -2.81 0.00; Ir 2.81 -0.91 0.00; Ir -2.82 0.92 0.00; Ir -0.92 2.82 0.00"}, "path": {"about": "Energies here are r²SCAN's with the quicker settings, over form A, which is the lowest with the final ones. These hops can be repeated without end, and each round advances the guest by 1.36 Å along [1 0 -1] on average.", "forms": {"A": {"energy, eV": 0.0, "form": "The guest is on a site of Ir, 0.0 Å from its centre. Empty site: Ir (4.7 Å from the guest)."}, "B": {"energy, eV": 0.06, "form": "The guest is on a site of Ir, 0.05 Å from its centre. Empty site: Ir (2.7 Å from the guest)."}}, "hops": [{"from": "A", "to": "B", "in which": "an atom of Ir moves 2.67 Å", "top, eV": 2.8}, {"from": "B", "to": "B", "in which": "the guest moves 2.62 Å", "top, eV": 2.79}, {"from": "B", "to": "A", "in which": "an atom of Ir moves 2.67 Å", "top, eV": 2.8}]}, "notes_on_the_results": {"doubts": ["With the quicker settings r²SCAN also found a structure 0.18 eV under the lowest pair, in which the defect has come apart or disordered the host. It isn't counted."]}, "run_times": ["r²SCAN relaxation of the perfect supercell, in our DFT code (108 atoms): 62 s on 16 vCPUs (AMD EPYC).", "r²SCAN single points at the full cutoff, on the fine mesh with a search for lower electronic states, and on the coarse mesh, in our DFT code, 8 runs (107 to 108 atoms): 1,034 to 6,111 s each on 16 vCPUs (AMD EPYC, Intel Xeon).", "single points in PBEsol, RPBE, optB86b-vdW, in our DFT code, 4 runs (107 to 108 atoms): 226 to 3,732 s each on 8 vCPUs (AMD EPYC).", "relaxations of a reference crystal or molecule in each functional, in our DFT code, 4 runs (1 atoms): 8 to 16 s each on 8 vCPUs (AMD EPYC, Intel Xeon).", "a search for forms and paths with the learned potential PET-OMat-S 1.0, which only proposes structures (107 atoms): 478 s on 8 vCPUs (AMD EPYC).", "a stretch of the search for the lowest path, which is many r²SCAN relaxations and elastic bands, in our DFT code (107 atoms): 1,533 s on 16 vCPUs (AMD EPYC).", "a search for single sites' forms with the learned potential PET-OMat-S 1.0, which only proposes structures, 2 runs (107 to 108 atoms): 53 to 73 s each on 4 vCPUs (AMD EPYC, Intel Xeon).", "r²SCAN relaxations of one site, in our DFT code, 2 runs (107 to 108 atoms): 82 to 174 s each on 8 vCPUs (AMD EPYC)."]}